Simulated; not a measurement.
{"material": "amorphous Ta₉₁W₉ oxide", "family": "optical oxide films and glasses", "design": {"base": "Ta", "second": "W", "second_percent": 9, "third": null, "third_percent": 0, "fourth": null, "fourth_percent": 0}, "nominal_atomic_percent": {"O": 71.79, "Ta": 25.67, "W": 2.54}, "method": "One cell of this glass, which learned potentials quenched from the melt and DFT then relaxed. One cell's values scatter about the glass's. Springs kept the hot anions from pairing. So fast a quench leaves more disorder than a real glass has, and the composition may really crystallise or unmix. VASP then calculated the cells in r²SCAN+rVV10 at one k-point, without spin. A cell counts as relaxed if no force is over 0.15 eV/Å. A learned potential proposes how the ions follow a strain or a field, and directions in which it slides are pinned. That can leave one cell's modulus a fifth too high. The moduli are Voigt's averages, an upper bound. Neighbours are counted within 1.32 times the cation's usual distance to its three nearest anions, and their means are over the cations. The mean bond length averages each kind of bond's median. The formation energy is from the elements' crystals and molecules, whose runs had their own cutoff and k-meshes, with no correction. The electrons' responses are plain r²SCAN's. The spectrum is of independent electrons on a finer mesh, with the empty bands raised by HSE06's shift. Tauc's line is fitted where α is 30,000 to 200,000 per cm, and no gap is given where it ends well below the cells' lowest transitions. The index is at 633 nm, from ε∞ in a finite field, with that spectrum's dispersion.", "check_against_measurements": {"summary": "Against measurements on dense films and bulk glasses of oxides and oxynitrides, this method's mean error, and its root-mean-square error in a change, were: density 1% low and 5% (45 cases); Young's modulus 18% low and 21% (29 cases); index 1% high and 3% (34 cases); dielectric constant κ 3% low and 37% (76 cases); Tauc gap 13% low and 23% (31 cases, and 1 with no value). Over amorphous materials of all sorts, they were 1% high and 2% for 50 bond lengths, and 1% high and 13% for 53 coordination numbers. No formation energy or thermal conductivity was compared.", "properties": {"density": {"bar": "met", "least_change_taken_as_resolved": "12%"}, "Young's modulus": {"bar": "missed, with an error in a change of 21% (23% among films), against a bar of 11% and 64% for predicting no change", "least_change_taken_as_resolved": "26%"}, "refractive index": {"bar": "missed, with an error in a change of 4.1% among films, against a bar of 3.5% and 19% for predicting no change", "least_change_taken_as_resolved": "7%"}, "dielectric constant κ": {"bar": "missed, with an error in a change of 37% (45% among films), against a bar of 15% and 90% for predicting no change", "least_change_taken_as_resolved": "57%"}, "Tauc gap": {"bar": "missed, with an error in a change of 23%, against a bar of 9% and 39% for predicting no change", "least_change_taken_as_resolved": "26%"}, "mean bond length": {"bar": "missed, with an error in a change of 2.7% among films, against a bar of 2% and 22% for predicting no change", "least_change_taken_as_resolved": "4%"}, "mean coordination number": {"bar": "missed, with an error in a change of 13% (15% among films), against a bar of 10% and 69% for predicting no change", "least_change_taken_as_resolved": "17%"}}}, "atoms_in_the_cell": {"O": 74, "Ta": 26, "W": 3}, "density_g_per_cm3": 7.395, "youngs_modulus_gpa": 87.16, "mean_coordination": 5.655, "mean_bond_length_angstrom": 1.95, "formation_energy_ev_per_atom": -2.938, "bulk_modulus_gpa": 73.902, "shear_modulus_gpa": 33.435, "failures": [], "structure_from_the_learned_potential": {"cubic_cell_side_angstrom": 11.332, "positions_angstrom": {"O": [[0.908, 0.51, 3.334], [5.545, 3.297, 9.858], [0.422, 4.146, 2.377], [0.566, 7.39, 5.872], [4.904, 1.568, 0.708], [2.585, 0.933, 5.71], [10.561, 5.702, 0.882], [9.687, 2.536, 7.868], [9.461, 11.231, 8.481], [3.12, 2.092, 2.986], [9.906, 7.41, 3.02], [1.12, 4.935, 10.386], [11.18, 9.49, 7.508], [7.653, 6.667, 10.043], [1.416, 7.483, 11.251], [5.167, 5.989, 8.983], [9.546, 6.296, 6.924], [3.618, 1.024, 8.212], [1.578, 9.47, 9.348], [3.905, 8.358, 10.442], [9.813, 8.906, 5.519], [1.819, 1.044, 0.855], [5.294, 3.077, 7.125], [8.951, 3.975, 5.986], [8.354, 10.25, 10.861], [5.541, 8.869, 4.625], [7.677, 1.785, 6.267], [0.52, 7.086, 8.658], [0.58, 1.704, 8.845], [9.82, 5.387, 9.523], [7.593, 1.044, 1.257], [7.64, 3.908, 10.94], [10.696, 3.044, 10.571], [7.549, 4.392, 8.134], [6.731, 0.573, 3.58], [4.238, 4.854, 2.662], [5.78, 7.758, 6.986], [2.39, 9.674, 6.527], [10.021, 0.215, 6.08], [10.796, 1.843, 1.637], [7.946, 8.33, 0.98], [2.857, 2.765, 10.149], [8.849, 3.432, 1.992], [6.353, 3.265, 1.68], [7.872, 5.78, 1.877], [6.412, 5.346, 5.813], [3.457, 10.685, 11.11], [4.46, 9.912, 8.329], [6.266, 8.806, 9.691], [3.071, 7.506, 7.861], [10.726, 5.515, 4.366], [10.847, 0.235, 10.974], [6.018, 10.191, 0.759], [0.205, 4.338, 7.81], [2.719, 3.798, 7.917], [6.706, 3.32, 4.29], [5.598, 5.61, 0.2], [2.333, 3.846, 4.669], [5.124, 11.209, 5.792], [9.762, 10.599, 1.94], [7.749, 10.208, 6.134], [6.059, 6.764, 3.136], [10.05, 7.969, 10.579], [7.56, 9.457, 3.144], [4.038, 6.4, 5.063], [8.648, 8.824, 8.263], [7.965, 7.187, 4.74], [0.124, 2.445, 5.3], [1.77, 6.497, 3.02], [9.103, 1.895, 4.021], [5.968, 0.636, 9.95], [1.236, 9.846, 0.974], [3.799, 10.839, 2.464], [8.346, 1.67, 10.203]], "Ta": [[6.747, 2.145, 11.084], [1.319, 8.236, 7.338], [8.315, 8.485, 10.104], [1.717, 1.86, 4.417], [5.914, 7.02, 5.23], [6.731, 5.091, 9.781], [9.654, 2.063, 5.852], [6.545, 10.416, 4.764], [3.663, 10.984, 6.916], [6.915, 3.503, 6.279], [10.157, 1.28, 9.606], [4.091, 2.767, 8.66], [7.56, 2.234, 3.015], [5.223, 10.328, 10.428], [10.419, 3.542, 1.073], [7.918, 10.405, 1.382], [3.025, 5.356, 3.923], [9.939, 7.055, 5.311], [4.762, 7.78, 8.597], [6.038, 5.137, 1.858], [11.324, 5.974, 2.657], [1.296, 3.422, 9.232], [0.151, 0.066, 1.526], [11.245, 6.441, 10.299], [9.705, 4.535, 7.821], [7.971, 7.477, 2.692]], "W": [[9.502, 10.037, 7.053], [3.467, 0.944, 1.591], [2.217, 9.091, 10.907]]}}, "structure_relaxed_by_dft": {"cubic_cell_side_angstrom": 11.308, "positions_angstrom": {"O": [[0.873, 0.57, 3.309], [5.547, 3.329, 9.888], [0.387, 4.104, 2.32], [0.58, 7.337, 5.849], [4.925, 1.543, 0.7], [2.583, 0.949, 5.689], [10.494, 5.702, 0.865], [9.669, 2.498, 7.836], [9.413, 11.185, 8.438], [3.111, 2.08, 2.951], [9.898, 7.392, 3.03], [1.1, 4.91, 10.426], [11.176, 9.465, 7.474], [7.653, 6.671, 10.031], [1.425, 7.444, 11.235], [5.185, 5.971, 8.957], [9.525, 6.26, 6.914], [3.534, 1.019, 8.232], [1.587, 9.443, 9.35], [3.927, 8.36, 10.452], [9.81, 8.869, 5.483], [1.793, 1.051, 0.847], [5.299, 3.023, 7.166], [8.934, 3.954, 5.965], [8.36, 10.254, 10.822], [5.503, 8.867, 4.622], [7.653, 1.763, 6.232], [0.528, 7.064, 8.643], [0.604, 1.657, 8.807], [9.785, 5.368, 9.511], [7.605, 1.063, 1.268], [7.677, 3.904, 10.944], [10.696, 3.017, 10.497], [7.554, 4.351, 8.133], [6.614, 0.604, 3.552], [4.225, 4.891, 2.645], [5.816, 7.774, 6.988], [2.391, 9.648, 6.515], [10.059, 0.198, 6.055], [10.689, 1.826, 1.553], [7.947, 8.333, 0.974], [2.85, 2.749, 10.193], [8.823, 3.456, 2.068], [6.337, 3.26, 1.659], [7.865, 5.772, 1.867], [6.376, 5.332, 5.841], [3.443, 10.693, 11.102], [4.441, 9.907, 8.342], [6.272, 8.815, 9.668], [3.09, 7.503, 7.856], [10.686, 5.454, 4.345], [10.836, 0.199, 10.929], [6.012, 10.204, 0.724], [0.22, 4.303, 7.826], [2.727, 3.786, 7.954], [6.672, 3.346, 4.288], [5.601, 5.619, 0.197], [2.336, 3.863, 4.651], [5.12, 11.2, 5.822], [9.738, 10.562, 1.936], [7.747, 10.183, 6.089], [6.062, 6.778, 3.135], [10.054, 7.969, 10.562], [7.524, 9.456, 3.132], [4.042, 6.436, 5.062], [8.655, 8.768, 8.218], [7.953, 7.166, 4.739], [0.111, 2.469, 5.257], [1.74, 6.497, 3.008], [9.065, 1.797, 3.995], [5.926, 0.696, 9.869], [1.237, 9.816, 0.997], [3.786, 10.795, 2.477], [8.339, 1.66, 10.187]], "Ta": [[6.736, 2.141, 11.061], [1.323, 8.204, 7.325], [8.317, 8.488, 10.068], [1.723, 1.901, 4.393], [5.922, 7.022, 5.233], [6.739, 5.085, 9.784], [9.63, 2.039, 5.814], [6.508, 10.417, 4.74], [3.628, 10.99, 6.907], [6.895, 3.496, 6.296], [10.138, 1.239, 9.555], [4.081, 2.748, 8.697], [7.519, 2.24, 3.022], [5.194, 10.344, 10.366], [10.334, 3.542, 1.032], [7.903, 10.395, 1.369], [3.022, 5.392, 3.923], [9.943, 7.008, 5.295], [4.788, 7.775, 8.585], [6.027, 5.136, 1.862], [11.283, 5.942, 2.639], [1.275, 3.384, 9.269], [0.148, 0.069, 1.517], [11.208, 6.415, 10.288], [9.688, 4.5, 7.807], [7.954, 7.472, 2.686]], "W": [[9.487, 9.999, 6.997], [3.462, 0.906, 1.559], [2.222, 9.053, 10.911]]}}, "run_times": ["melt and quench on the learned potential PET-MAD-S 1.6 (with VASP's single points, to correct its pressure), 6 runs (99 to 103 atoms): 4,504 to 9,503 s each on 4 vCPUs (AMD EPYC, Intel Xeon).", "r²SCAN+rVV10 relaxation in VASP, 6 runs (99 to 103 atoms): 694 to 1,846 s each on 16 vCPUs (AMD EPYC).", "r²SCAN response to a field in VASP, 4 runs (99 to 103 atoms): 3,461 to 5,263 s each on 16 vCPUs (AMD EPYC).", "r²SCAN+rVV10 force constants in VASP, 4 runs (99 to 103 atoms): 718 to 1,386 s each on 16 vCPUs (AMD EPYC).", "r²SCAN+rVV10 elastic constants in VASP, 6 runs (99 to 103 atoms): 1,139 to 4,936 s each on 16 vCPUs (AMD EPYC, Intel Xeon).", "HSE06 levels in VASP, 4 runs (99 to 103 atoms): 262 to 632 s each on 16 vCPUs (AMD EPYC, Intel Xeon).", "r²SCAN optical spectrum in VASP, 4 runs (99 to 103 atoms): 695 to 1,998 s each on 16 vCPUs (AMD EPYC).", "r²SCAN response to a field in VASP (again, by damped steps, as the Born charges had missed their sum rule), 2 runs (99 to 103 atoms): 3,632 to 6,047 s each on 16 vCPUs (AMD EPYC, Intel Xeon)."]}